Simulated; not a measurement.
{"material": "amorphous Sc₀.₇Zr₀.₃O₁.₂N₀.₃ on GaN", "family": "amorphous insulators on GaN and silicon carbide", "design": {"channel": "GaN", "host": "Sc", "guest": "Zr", "share": 0.3, "nitrogen": 0.2}, "what": "one periodic stack of amorphous Sc₀.₇Zr₀.₃O₁.₂N₀.₃ and GaN(0001), with two interfaces", "formula": "Ga120Sc31Zr13H18N135O59", "method": "Quenched from the melt with the learned potential PET-MAD, and partly relaxed in r²SCAN with the channel's inner planes held. The barriers use this stack's line-up, HSE06 edges for the channel, and dielectric-dependent PBE0 edges for the vibrating glass. The channel is two mirrored halves, whose backs are capped with hydrogen and face each other across a gap.", "check_against_measurements": {"summary": "Barriers for holes were compared with 18 photoemission values from three groups, mostly of simple oxides on GaN. A change of insulator within one group's values was 0.63 eV off, against 1.03 eV for predicting no change, but among the metal oxides alone it was hardly better than predicting no change. Barriers for electrons failed the same check (1.6 eV off, no better than no change), and oxynitrides, the interface's own dipole and the other properties are unchecked.", "properties": {"barrier for holes": {"bar": "missed, with an error in a change of 0.63 eV, where 0.5 was allowed and predicting no change gives 1.03", "least_change_taken_as_resolved": "0.65 eV"}}, "failed": {"barrier for electrons": "an error in a change of 1.63 eV, against a bar of 0.50 and 1.60 for predicting no change"}}, "known_limit": "Against 12 measured cases on GaN and SiC, ten of this method's conduction edges were within about 0.8 eV, as often high as low. MgO's was about 3 eV too low, and that of an oxide of Al and Ti 1.5 eV too high. So a change in the barrier for electrons between insulators was no better than predicting none.", "caveats": ["By our own rule, a cell is partly crystallised if its cations' strongest Bragg peak is over half a perfect crystal's. Glassy ones have 0.15 to 0.4 of it, and some lie between.", "The hybrid's gaps of these glasses can miss those of real films by about 2 eV either way. Silica's is 9.9 eV against a measured 8.9 (Afanas'ev and Stesmans, 2000), and MgO's barriers on GaN are 2.3 eV for holes and 0.1 for electrons, against a measured 1.2 and 2.8 (Supardan and colleagues, 2019)."], "quench_ps": 13.8, "partly_crystallised": false, "strongest_bragg_peak_of_the_cations": 0.25, "barriers_ev": {"electrons": 1.264, "holes": -0.053}, "r2scan_gap_at_one_k_point_ev": 1.719, "largest_force_left_ev_angstrom": 0.12, "structure_from_learned_potential": {"lattice_angstrom": [[9.567, 5.524, 0.0], [-9.567, 5.524, 0.0], [0.0, 0.0, 47.076]], "sites_fractional": [["Ga", 0.9965, 0.5029, 0.5967], ["Ga", 0.1649, 0.8314, 0.5938], ["Ga", 0.9974, 0.0004, 0.5953], ["Ga", 0.1637, 0.3335, 0.5951], ["Ga", 0.3299, 0.6667, 0.5933], ["Ga", 0.3308, 0.1656, 0.5985], ["Ga", 0.4984, 0.4988, 0.5942], ["Ga", 0.6631, 0.8338, 0.5948], ["Ga", 0.4975, 0.9985, 0.5949], ["Ga", 0.6654, 0.3343, 0.5962], ["Ga", 0.8334, 0.67, 0.5983], ["Ga", 0.8281, 0.1668, 0.598], ["N", 0.163, 0.6641, 0.5811], ["N", 0.3317, 0.0009, 0.5822], ["N", 0.1651, 0.167, 0.5827], ["N", 0.331, 0.4985, 0.5816], ["N", 0.4977, 0.8326, 0.5814], ["N", 0.4966, 0.3303, 0.5829], ["N", 0.6669, 0.6684, 0.5823], ["N", 0.8303, 0.0021, 0.583], ["N", 0.664, 0.1673, 0.5827], ["N", 0.831, 0.5031, 0.5826], ["N", 0.998, 0.8343, 0.5824], ["N", 0.995, 0.3329, 0.5833], ["Ga", 0.1656, 0.6658, 0.5401], ["Ga", 0.3333, 0.0008, 0.5409], ["Ga", 0.1671, 0.1666, 0.5411], ["Ga", 0.333, 0.4994, 0.5403], ["Ga", 0.5, 0.8335, 0.5402], ["Ga", 0.4994, 0.332, 0.5412], ["Ga", 0.6676, 0.667, 0.5409], ["Ga", 0.8332, 0.001, 0.5411], ["Ga", 0.6669, 0.1671, 0.5411], ["Ga", 0.8332, 0.5008, 0.5413], ["Ga", 0.9991, 0.833, 0.5409], ["Ga", 0.9988, 0.3331, 0.5414], ["N", 0.0, 0.5, 0.5272], ["N", 0.1667, 0.8333, 0.5272], ["N", 0.0, 0.0, 0.5272], ["N", 0.1667, 0.3333, 0.5272], ["N", 0.3333, 0.6667, 0.5272], ["N", 0.3333, 0.1667, 0.5272], ["N", 0.5, 0.5, 0.5272], ["N", 0.6667, 0.8333, 0.5272], ["N", 0.5, 0.0, 0.5272], ["N", 0.6667, 0.3333, 0.5272], ["N", 0.8333, 0.6667, 0.5272], ["N", 0.8333, 0.1667, 0.5272], ["Ga", 0.0, 0.5, 0.4857], ["Ga", 0.1667, 0.8333, 0.4857], ["Ga", 0.0, 0.0, 0.4857], ["Ga", 0.1667, 0.3333, 0.4857], ["Ga", 0.3333, 0.6667, 0.4857], ["Ga", 0.3333, 0.1667, 0.4857], ["Ga", 0.5, 0.5, 0.4857], ["Ga", 0.6667, 0.8333, 0.4857], ["Ga", 0.5, 0.0, 0.4857], ["Ga", 0.6667, 0.3333, 0.4857], ["Ga", 0.8333, 0.6667, 0.4857], ["Ga", 0.8333, 0.1667, 0.4857], ["N", 0.1667, 0.6667, 0.4721], ["N", 0.3333, 1.0, 0.4721], ["N", 0.1667, 0.1667, 0.4721], ["N", 0.3333, 0.5, 0.4721], ["N", 0.5, 0.8333, 0.4721], ["N", 0.5, 0.3333, 0.4721], ["N", 0.6667, 0.6667, 0.4721], ["N", 0.8333, 1.0, 0.4721], ["N", 0.6667, 0.1667, 0.4721], ["N", 0.8333, 0.5, 0.4721], ["N", 0.0, 0.8333, 0.4721], ["N", 1.0, 0.3333, 0.4721], ["Ga", 0.1667, 0.6667, 0.4305], ["Ga", 0.3333, 1.0, 0.4305], ["Ga", 0.1667, 0.1667, 0.4305], ["Ga", 0.3333, 0.5, 0.4305], ["Ga", 0.5, 0.8333, 0.4305], ["Ga", 0.5, 0.3333, 0.4305], ["Ga", 0.6667, 0.6667, 0.4305], ["Ga", 0.8333, 1.0, 0.4305], ["Ga", 0.6667, 0.1667, 0.4305], ["Ga", 0.8333, 0.5, 0.4305], ["Ga", 0.0, 0.8333, 0.4305], ["Ga", 1.0, 0.3333, 0.4305], ["N", 0.0, 0.5, 0.4169], ["N", 0.1667, 0.8333, 0.4169], ["N", 0.0, 0.0, 0.4169], ["N", 0.1667, 0.3333, 0.4169], ["N", 0.3333, 0.6667, 0.4169], ["N", 0.3333, 0.1667, 0.4169], ["N", 0.5, 0.5, 0.4169], ["N", 0.6667, 0.8333, 0.4169], ["N", 0.5, 0.0, 0.4169], ["N", 0.6667, 0.3333, 0.4169], ["N", 0.8333, 0.6667, 0.4169], ["N", 0.8333, 0.1667, 0.4169], ["Ga", 0.0, 0.5, 0.3753], ["Ga", 0.1667, 0.8333, 0.3753], ["Ga", 0.0, 0.0, 0.3753], ["Ga", 0.1667, 0.3333, 0.3753], ["Ga", 0.3333, 0.6667, 0.3753], ["Ga", 0.3333, 0.1667, 0.3753], ["Ga", 0.5, 0.5, 0.3753], ["Ga", 0.6667, 0.8333, 0.3753], ["Ga", 0.5, 0.0, 0.3753], ["Ga", 0.6667, 0.3333, 0.3753], ["Ga", 0.8333, 0.6667, 0.3753], ["Ga", 0.8333, 0.1667, 0.3753], ["N", 0.1667, 0.6667, 0.3617], ["N", 0.3333, 1.0, 0.3617], ["N", 0.1667, 0.1667, 0.3617], ["N", 0.3333, 0.5, 0.3617], ["N", 0.5, 0.8333, 0.3617], ["N", 0.5, 0.3333, 0.3617], ["N", 0.6667, 0.6667, 0.3617], ["N", 0.8333, 1.0, 0.3617], ["N", 0.6667, 0.1667, 0.3617], ["N", 0.8333, 0.5, 0.3617], ["N", 0.0, 0.8333, 0.3617], ["N", 1.0, 0.3333, 0.3617], ["H", 0.3333, 1.0, 0.3401], ["H", 0.1667, 0.1667, 0.3401], ["H", 0.3333, 0.5, 0.3401], ["H", 0.5, 0.8333, 0.3401], ["H", 0.6667, 0.6667, 0.3401], ["H", 0.6667, 0.1667, 0.3401], ["H", 0.8333, 0.5, 0.3401], ["H", 0.0, 0.8333, 0.3401], ["H", 1.0, 0.3333, 0.3401], ["Ga", 0.0018, 0.4965, 0.9996], ["Ga", 0.1789, 0.8365, 0.9968], ["Ga", 0.0043, 0.0025, 0.0073], ["Ga", 0.1706, 0.3405, 0.0014], ["Ga", 0.3378, 0.671, 0.0066], ["Ga", 0.3427, 0.1751, 0.9984], ["Ga", 0.5127, 0.5108, 0.9981], ["Ga", 0.6727, 0.8375, 0.0014], ["Ga", 0.511, 0.013, 0.9946], ["Ga", 0.6738, 0.3399, 0.9994], ["Ga", 0.8403, 0.6681, 0.0002], ["Ga", 0.8426, 0.172, 0.0002], ["N", 0.1676, 0.666, 0.0135], ["N", 0.3417, 0.0071, 0.0117], ["N", 0.1727, 0.1717, 0.013], ["N", 0.3427, 0.5053, 0.0139], ["N", 0.5045, 0.8415, 0.0125], ["N", 0.5066, 0.3419, 0.0132], ["N", 0.6749, 0.6721, 0.0141], ["N", 0.8382, 0.0038, 0.0152], ["N", 0.6745, 0.1718, 0.0127], ["N", 0.8402, 0.5037, 0.0142], ["N", 0.0106, 0.8369, 0.0125], ["N", 0.0052, 0.3354, 0.0152], ["Ga", 0.1648, 0.6663, 0.0555], ["Ga", 0.3352, 0.0011, 0.0536], ["Ga", 0.1697, 0.1689, 0.0557], ["Ga", 0.3353, 0.4997, 0.0559], ["Ga", 0.5019, 0.8369, 0.0553], ["Ga", 0.5014, 0.3348, 0.0546], ["Ga", 0.6672, 0.6664, 0.0552], ["Ga", 0.8329, 0.001, 0.0565], ["Ga", 0.667, 0.1672, 0.0543], ["Ga", 0.8336, 0.4995, 0.0552], ["Ga", 0.0014, 0.8316, 0.0554], ["Ga", 1.0, 0.3336, 0.0558], ["N", 0.0, 0.5, 0.0688], ["N", 0.1667, 0.8333, 0.0688], ["N", 0.0, 0.0, 0.0688], ["N", 0.1667, 0.3333, 0.0688], ["N", 0.3333, 0.6667, 0.0688], ["N", 0.3333, 0.1667, 0.0688], ["N", 0.5, 0.5, 0.0688], ["N", 0.6667, 0.8333, 0.0688], ["N", 0.5, 0.0, 0.0688], ["N", 0.6667, 0.3333, 0.0688], ["N", 0.8333, 0.6667, 0.0688], ["N", 0.8333, 0.1667, 0.0688], ["Ga", 0.0, 0.5, 0.1103], ["Ga", 0.1667, 0.8333, 0.1103], ["Ga", 0.0, 0.0, 0.1103], ["Ga", 0.1667, 0.3333, 0.1103], ["Ga", 0.3333, 0.6667, 0.1103], ["Ga", 0.3333, 0.1667, 0.1103], ["Ga", 0.5, 0.5, 0.1103], ["Ga", 0.6667, 0.8333, 0.1103], ["Ga", 0.5, 0.0, 0.1103], ["Ga", 0.6667, 0.3333, 0.1103], ["Ga", 0.8333, 0.6667, 0.1103], ["Ga", 0.8333, 0.1667, 0.1103], ["N", 0.1667, 0.6667, 0.1239], ["N", 0.3333, 1.0, 0.1239], ["N", 0.1667, 0.1667, 0.1239], ["N", 0.3333, 0.5, 0.1239], ["N", 0.5, 0.8333, 0.1239], ["N", 0.5, 0.3333, 0.1239], ["N", 0.6667, 0.6667, 0.1239], ["N", 0.8333, 1.0, 0.1239], ["N", 0.6667, 0.1667, 0.1239], ["N", 0.8333, 0.5, 0.1239], ["N", 0.0, 0.8333, 0.1239], ["N", 1.0, 0.3333, 0.1239], ["Ga", 0.1667, 0.6667, 0.1655], ["Ga", 0.3333, 1.0, 0.1655], ["Ga", 0.1667, 0.1667, 0.1655], ["Ga", 0.3333, 0.5, 0.1655], ["Ga", 0.5, 0.8333, 0.1655], ["Ga", 0.5, 0.3333, 0.1655], ["Ga", 0.6667, 0.6667, 0.1655], ["Ga", 0.8333, 1.0, 0.1655], ["Ga", 0.6667, 0.1667, 0.1655], ["Ga", 0.8333, 0.5, 0.1655], ["Ga", 0.0, 0.8333, 0.1655], ["Ga", 1.0, 0.3333, 0.1655], ["N", 0.0, 0.5, 0.1791], ["N", 0.1667, 0.8333, 0.1791], ["N", 0.0, 0.0, 0.1791], ["N", 0.1667, 0.3333, 0.1791], ["N", 0.3333, 0.6667, 0.1791], ["N", 0.3333, 0.1667, 0.1791], ["N", 0.5, 0.5, 0.1791], ["N", 0.6667, 0.8333, 0.1791], ["N", 0.5, 0.0, 0.1791], ["N", 0.6667, 0.3333, 0.1791], ["N", 0.8333, 0.6667, 0.1791], ["N", 0.8333, 0.1667, 0.1791], ["Ga", 0.0, 0.5, 0.2207], ["Ga", 0.1667, 0.8333, 0.2207], ["Ga", 0.0, 0.0, 0.2207], ["Ga", 0.1667, 0.3333, 0.2207], ["Ga", 0.3333, 0.6667, 0.2207], ["Ga", 0.3333, 0.1667, 0.2207], ["Ga", 0.5, 0.5, 0.2207], ["Ga", 0.6667, 0.8333, 0.2207], ["Ga", 0.5, 0.0, 0.2207], ["Ga", 0.6667, 0.3333, 0.2207], ["Ga", 0.8333, 0.6667, 0.2207], ["Ga", 0.8333, 0.1667, 0.2207], ["N", 0.1667, 0.6667, 0.2343], ["N", 0.3333, 1.0, 0.2343], ["N", 0.1667, 0.1667, 0.2343], ["N", 0.3333, 0.5, 0.2343], ["N", 0.5, 0.8333, 0.2343], ["N", 0.5, 0.3333, 0.2343], ["N", 0.6667, 0.6667, 0.2343], ["N", 0.8333, 1.0, 0.2343], ["N", 0.6667, 0.1667, 0.2343], ["N", 0.8333, 0.5, 0.2343], ["N", 0.0, 0.8333, 0.2343], ["N", 1.0, 0.3333, 0.2343], ["H", 0.3333, 1.0, 0.2559], ["H", 0.1667, 0.1667, 0.2559], ["H", 0.3333, 0.5, 0.2559], ["H", 0.5, 0.8333, 0.2559], ["H", 0.6667, 0.6667, 0.2559], ["H", 0.6667, 0.1667, 0.2559], ["H", 0.8333, 0.5, 0.2559], ["H", 0.0, 0.8333, 0.2559], ["H", 1.0, 0.3333, 0.2559], ["Sc", 0.9989, 0.6465, 0.8778], ["Sc", 0.1214, 0.5134, 0.7192], ["O", 0.698, 0.8537, 0.9633], ["Sc", 0.836, 0.3466, 0.6588], ["O", 0.17, 0.8155, 0.633], ["O", 0.9777, 0.4557, 0.9616], ["N", 0.7242, 0.2951, 0.8019], ["N", 0.9658, 0.4816, 0.852], ["Zr", 0.4685, 0.4891, 0.7093], ["Zr", 0.9743, 0.1093, 0.7711], ["O", 0.3986, 0.4546, 0.7493], ["O", 0.6185, 0.6487, 0.6829], ["O", 0.1408, 0.8656, 0.7454], ["N", 0.3096, 0.1454, 0.6387], ["O", 0.1781, 0.2865, 0.9108], ["O", 0.5109, 0.5116, 0.6338], ["Sc", 0.8476, 0.5163, 0.8209], ["O", 0.6972, 0.3802, 0.741], ["O", 0.9417, 0.7102, 0.8422], ["O", 0.1168, 0.0701, 0.8553], ["Sc", 0.8321, 0.3029, 0.8807], ["O", 0.4577, 0.3548, 0.7995], ["N", 0.5485, 0.6098, 0.8719], ["Zr", 0.6329, 0.4838, 0.8845], ["Sc", 0.8411, 0.4931, 0.9364], ["O", 0.1492, 0.9026, 0.6818], ["O", 0.0578, 0.2169, 0.8101], ["O", 0.8941, 0.2166, 0.8462], ["O", 0.312, 0.0875, 0.8145], ["N", 0.5735, 0.6447, 0.7929], ["Sc", 0.4776, 0.517, 0.8336], ["O", 0.9699, 0.9264, 0.8098], ["Sc", 0.0617, 0.9412, 0.7161], ["O", 0.9834, 0.0067, 0.6353], ["Zr", 0.2762, 0.0274, 0.7715], ["Sc", 0.8219, 0.8568, 0.6568], ["O", 0.8501, 0.1749, 0.909], ["N", 0.8157, 0.6151, 0.904], ["O", 0.8931, 0.7738, 0.6984], ["N", 0.7562, 0.9576, 0.6894], ["O", 0.7983, 0.014, 0.7958], ["Sc", 0.8416, 0.3551, 0.7652], ["O", 0.9769, 0.5458, 0.7381], ["O", 0.364, 0.0639, 0.9061], ["O", 0.3601, 0.2161, 0.9601], ["O", 0.072, 0.1195, 0.6961], ["Zr", 0.61, 0.8144, 0.8799], ["O", 0.8759, 0.1609, 0.9621], ["Sc", 0.8199, 0.5657, 0.7215], ["O", 0.4749, 0.0434, 0.6866], ["Zr", 0.1161, 0.8936, 0.8331], ["O", 0.519, 0.5439, 0.9585], ["O", 0.1614, 0.3333, 0.6354], ["O", 0.6804, 0.3521, 0.636], ["O", 0.2457, 0.6259, 0.7536], ["Sc", 0.2522, 0.2401, 0.8153], ["O", 0.8106, 0.6169, 0.7834], ["O", 0.1896, 0.8327, 0.8666], ["Sc", 0.5379, 0.2497, 0.8258], ["Zr", 0.0136, 0.3188, 0.9341], ["Sc", 0.1484, 0.1625, 0.6548], ["O", 0.1811, 0.3684, 0.9629], ["O", 0.741, 0.8645, 0.9118], ["Zr", 0.0587, 0.4043, 0.8252], ["Zr", 0.9057, 0.1604, 0.7055], ["O", 0.457, 0.3473, 0.9096], ["O", 0.3279, 0.65, 0.633], ["N", 0.8854, 0.9233, 0.7477], ["N", 0.8412, 0.6873, 0.6391], ["N", 0.2763, 0.4765, 0.8175], ["O", 0.6518, 0.8342, 0.6353], ["O", 0.6604, 0.4515, 0.8425], ["O", 0.4381, 0.1209, 0.7467], ["O", 0.7991, 0.1676, 0.6376], ["Sc", 0.3626, 0.5684, 0.7791], ["O", 0.9767, 0.4543, 0.9086], ["Sc", 0.792, 0.8075, 0.788], ["Zr", 0.1634, 0.5023, 0.6561], ["O", 0.7271, 0.9369, 0.8482], ["Sc", 0.5263, 0.2224, 0.9329], ["Sc", 0.3436, 0.3705, 0.9414], ["O", 0.0233, 0.3552, 0.6865], ["Sc", 0.5601, 0.2091, 0.7132], ["N", 0.9405, 0.2452, 0.746], ["Sc", 0.6402, 0.0306, 0.6643], ["Sc", 0.3644, 0.9047, 0.9327], ["Sc", 0.1118, 0.6865, 0.7686], ["Sc", 0.4084, 0.9709, 0.873], ["O", 0.8406, 0.6618, 0.9614], ["N", 0.4754, 0.8693, 0.8991], ["N", 0.0045, 0.5146, 0.6372], ["Sc", 0.2696, 0.2031, 0.8865], ["O", 0.7423, 0.2055, 0.6929], ["Zr", 0.3254, 0.9887, 0.656], ["N", 0.5396, 0.0375, 0.9545], ["O", 0.4855, 0.9789, 0.634], ["O", 0.675, 0.3561, 0.9605], ["Zr", 0.6005, 0.4924, 0.773], ["Sc", 0.7443, 0.8085, 0.7172], ["Sc", 0.9302, 0.048, 0.8382], ["O", 0.6866, 0.3265, 0.9036], ["O", 0.18, 0.1391, 0.7697], ["Sc", 0.7114, 0.1099, 0.8231], ["O", 0.0062, 0.4993, 0.7933], ["N", 0.565, 0.1094, 0.8482], ["Sc", 0.7113, 0.0121, 0.9366], ["O", 0.2113, 0.8169, 0.96], ["O", 0.5194, 0.3564, 0.6935], ["O", 0.1433, 0.6336, 0.6868], ["O", 0.1903, 0.834, 0.7984], ["O", 0.6578, 0.6049, 0.7338], ["Sc", 0.4906, 0.6567, 0.6529], ["Zr", 0.0141, 0.6993, 0.6621], ["Sc", 0.7146, 0.7076, 0.9397], ["O", 0.3349, 0.5287, 0.6866], ["O", 0.8299, 0.5091, 0.6824], ["O", 0.3743, 0.3109, 0.8522], ["Sc", 0.6657, 0.5023, 0.6566]]}, "structure_after_r2scan": {"lattice_angstrom": [[9.567, 5.524, 0.0], [-9.567, 5.524, 0.0], [0.0, 0.0, 47.076]], "sites_fractional": [["Ga", 0.9929, 0.5, 0.597], ["Ga", 0.1611, 0.8284, 0.5943], ["Ga", 0.9937, 0.9977, 0.5953], ["Ga", 0.1604, 0.3303, 0.5954], ["Ga", 0.3268, 0.6639, 0.5937], ["Ga", 0.3268, 0.1629, 0.5988], ["Ga", 0.4954, 0.4967, 0.5943], ["Ga", 0.6598, 0.8308, 0.5951], ["Ga", 0.4934, 0.9955, 0.5951], ["Ga", 0.6619, 0.3319, 0.5963], ["Ga", 0.8298, 0.6673, 0.5987], ["Ga", 0.8243, 0.164, 0.5983], ["N", 0.1605, 0.6621, 0.5813], ["N", 0.3278, 0.998, 0.5823], ["N", 0.1618, 0.1646, 0.5827], ["N", 0.3278, 0.496, 0.5818], ["N", 0.4945, 0.8298, 0.5815], ["N", 0.4935, 0.3281, 0.583], ["N", 0.6639, 0.666, 0.5823], ["N", 0.8265, 0.9996, 0.5829], ["N", 0.6606, 0.1646, 0.5827], ["N", 0.8278, 0.5007, 0.5827], ["N", 0.995, 0.8319, 0.5825], ["N", 0.992, 0.3301, 0.5834], ["Ga", 0.1654, 0.6657, 0.5404], ["Ga", 0.3327, 0.0005, 0.5411], ["Ga", 0.1668, 0.1665, 0.5412], ["Ga", 0.3326, 0.4991, 0.5405], ["Ga", 0.4997, 0.8332, 0.5404], ["Ga", 0.499, 0.3318, 0.5413], ["Ga", 0.6674, 0.6669, 0.541], ["Ga", 0.8325, 0.0008, 0.5412], ["Ga", 0.6664, 0.1668, 0.5413], ["Ga", 0.8328, 0.5007, 0.5415], ["Ga", 0.9987, 0.8326, 0.5411], ["Ga", 0.9984, 0.3329, 0.5416], ["N", 0.0, 0.5, 0.5272], ["N", 0.1667, 0.8333, 0.5272], ["N", 0.0, 0.0, 0.5272], ["N", 0.1667, 0.3333, 0.5272], ["N", 0.3333, 0.6667, 0.5272], ["N", 0.3333, 0.1667, 0.5272], ["N", 0.5, 0.5, 0.5272], ["N", 0.6667, 0.8333, 0.5272], ["N", 0.5, 0.0, 0.5272], ["N", 0.6667, 0.3333, 0.5272], ["N", 0.8333, 0.6667, 0.5272], ["N", 0.8333, 0.1667, 0.5272], ["Ga", 0.0, 0.5, 0.4857], ["Ga", 0.1667, 0.8333, 0.4857], ["Ga", 0.0, 0.0, 0.4857], ["Ga", 0.1667, 0.3333, 0.4857], ["Ga", 0.3333, 0.6667, 0.4857], ["Ga", 0.3333, 0.1667, 0.4857], ["Ga", 0.5, 0.5, 0.4857], ["Ga", 0.6667, 0.8333, 0.4857], ["Ga", 0.5, 0.0, 0.4857], ["Ga", 0.6667, 0.3333, 0.4857], ["Ga", 0.8333, 0.6667, 0.4857], ["Ga", 0.8333, 0.1667, 0.4857], ["N", 0.1667, 0.6667, 0.4721], ["N", 0.3333, 1.0, 0.4721], ["N", 0.1667, 0.1667, 0.4721], ["N", 0.3333, 0.5, 0.4721], ["N", 0.5, 0.8333, 0.4721], ["N", 0.5, 0.3333, 0.4721], ["N", 0.6667, 0.6667, 0.4721], ["N", 0.8333, 1.0, 0.4721], ["N", 0.6667, 0.1667, 0.4721], ["N", 0.8333, 0.5, 0.4721], ["N", 0.0, 0.8333, 0.4721], ["N", 1.0, 0.3333, 0.4721], ["Ga", 0.1667, 0.6667, 0.4305], ["Ga", 0.3333, 1.0, 0.4305], ["Ga", 0.1667, 0.1667, 0.4305], ["Ga", 0.3333, 0.5, 0.4305], ["Ga", 0.5, 0.8333, 0.4305], ["Ga", 0.5, 0.3333, 0.4305], ["Ga", 0.6667, 0.6667, 0.4305], ["Ga", 0.8333, 1.0, 0.4305], ["Ga", 0.6667, 0.1667, 0.4305], ["Ga", 0.8333, 0.5, 0.4305], ["Ga", 0.0, 0.8333, 0.4305], ["Ga", 1.0, 0.3333, 0.4305], ["N", 0.0, 0.5, 0.4169], ["N", 0.1667, 0.8333, 0.4169], ["N", 0.0, 0.0, 0.4169], ["N", 0.1667, 0.3333, 0.4169], ["N", 0.3333, 0.6667, 0.4169], ["N", 0.3333, 0.1667, 0.4169], ["N", 0.5, 0.5, 0.4169], ["N", 0.6667, 0.8333, 0.4169], ["N", 0.5, 0.0, 0.4169], ["N", 0.6667, 0.3333, 0.4169], ["N", 0.8333, 0.6667, 0.4169], ["N", 0.8333, 0.1667, 0.4169], ["Ga", 0.0, 0.5, 0.3753], ["Ga", 0.1667, 0.8333, 0.3753], ["Ga", 0.0, 0.0, 0.3753], ["Ga", 0.1667, 0.3333, 0.3753], ["Ga", 0.3333, 0.6667, 0.3753], ["Ga", 0.3333, 0.1667, 0.3753], ["Ga", 0.5, 0.5, 0.3753], ["Ga", 0.6667, 0.8333, 0.3753], ["Ga", 0.5, 0.0, 0.3753], ["Ga", 0.6667, 0.3333, 0.3753], ["Ga", 0.8333, 0.6667, 0.3753], ["Ga", 0.8333, 0.1667, 0.3753], ["N", 0.1667, 0.6667, 0.3617], ["N", 0.3333, 1.0, 0.3617], ["N", 0.1667, 0.1667, 0.3617], ["N", 0.3333, 0.5, 0.3617], ["N", 0.5, 0.8333, 0.3617], ["N", 0.5, 0.3333, 0.3617], ["N", 0.6667, 0.6667, 0.3617], ["N", 0.8333, 1.0, 0.3617], ["N", 0.6667, 0.1667, 0.3617], ["N", 0.8333, 0.5, 0.3617], ["N", 0.0, 0.8333, 0.3617], ["N", 1.0, 0.3333, 0.3617], ["H", 0.3333, 1.0, 0.3401], ["H", 0.1667, 0.1667, 0.3401], ["H", 0.3333, 0.5, 0.3401], ["H", 0.5, 0.8333, 0.3401], ["H", 0.6667, 0.6667, 0.3401], ["H", 0.6667, 0.1667, 0.3401], ["H", 0.8333, 0.5, 0.3401], ["H", 0.0, 0.8333, 0.3401], ["H", 1.0, 0.3333, 0.3401], ["Ga", 0.0009, 0.4944, 0.9993], ["Ga", 0.1783, 0.834, 0.9971], ["Ga", 0.0033, 0.0019, 0.0066], ["Ga", 0.1703, 0.3393, 0.0012], ["Ga", 0.3365, 0.6695, 0.006], ["Ga", 0.3421, 0.1726, 0.9986], ["Ga", 0.5119, 0.5087, 0.9979], ["Ga", 0.6734, 0.8349, 0.001], ["Ga", 0.5109, 0.0101, 0.9943], ["Ga", 0.6724, 0.3375, 0.9992], ["Ga", 0.8397, 0.6659, 0.9997], ["Ga", 0.8423, 0.1704, 0.0001], ["N", 0.1665, 0.6635, 0.0139], ["N", 0.3417, 0.0049, 0.0118], ["N", 0.1724, 0.1704, 0.0131], ["N", 0.3425, 0.5044, 0.0138], ["N", 0.5049, 0.839, 0.0124], ["N", 0.506, 0.3401, 0.0133], ["N", 0.6745, 0.6694, 0.0141], ["N", 0.8374, 0.0021, 0.0153], ["N", 0.6742, 0.1703, 0.0127], ["N", 0.8392, 0.5014, 0.014], ["N", 0.0097, 0.8359, 0.0123], ["N", 0.005, 0.3338, 0.0152], ["Ga", 0.1646, 0.6657, 0.0554], ["Ga", 0.3353, 0.001, 0.0535], ["Ga", 0.1694, 0.1686, 0.0555], ["Ga", 0.3353, 0.4998, 0.0555], ["Ga", 0.5019, 0.8367, 0.0549], ["Ga", 0.5014, 0.3347, 0.0544], ["Ga", 0.6672, 0.666, 0.055], ["Ga", 0.8327, 0.0008, 0.0563], ["Ga", 0.667, 0.1671, 0.0541], ["Ga", 0.8335, 0.4992, 0.0549], ["Ga", 0.0012, 0.8316, 0.055], ["Ga", 0.9999, 0.3334, 0.0556], ["N", 0.0, 0.5, 0.0688], ["N", 0.1667, 0.8333, 0.0688], ["N", 0.0, 0.0, 0.0688], ["N", 0.1667, 0.3333, 0.0688], ["N", 0.3333, 0.6667, 0.0688], ["N", 0.3333, 0.1667, 0.0688], ["N", 0.5, 0.5, 0.0688], ["N", 0.6667, 0.8333, 0.0688], ["N", 0.5, 0.0, 0.0688], ["N", 0.6667, 0.3333, 0.0688], ["N", 0.8333, 0.6667, 0.0688], ["N", 0.8333, 0.1667, 0.0688], ["Ga", 0.0, 0.5, 0.1103], ["Ga", 0.1667, 0.8333, 0.1103], ["Ga", 0.0, 0.0, 0.1103], ["Ga", 0.1667, 0.3333, 0.1103], ["Ga", 0.3333, 0.6667, 0.1103], ["Ga", 0.3333, 0.1667, 0.1103], ["Ga", 0.5, 0.5, 0.1103], ["Ga", 0.6667, 0.8333, 0.1103], ["Ga", 0.5, 0.0, 0.1103], ["Ga", 0.6667, 0.3333, 0.1103], ["Ga", 0.8333, 0.6667, 0.1103], ["Ga", 0.8333, 0.1667, 0.1103], ["N", 0.1667, 0.6667, 0.1239], ["N", 0.3333, 1.0, 0.1239], ["N", 0.1667, 0.1667, 0.1239], ["N", 0.3333, 0.5, 0.1239], ["N", 0.5, 0.8333, 0.1239], ["N", 0.5, 0.3333, 0.1239], ["N", 0.6667, 0.6667, 0.1239], ["N", 0.8333, 1.0, 0.1239], ["N", 0.6667, 0.1667, 0.1239], ["N", 0.8333, 0.5, 0.1239], ["N", 0.0, 0.8333, 0.1239], ["N", 1.0, 0.3333, 0.1239], ["Ga", 0.1667, 0.6667, 0.1655], ["Ga", 0.3333, 1.0, 0.1655], ["Ga", 0.1667, 0.1667, 0.1655], ["Ga", 0.3333, 0.5, 0.1655], ["Ga", 0.5, 0.8333, 0.1655], ["Ga", 0.5, 0.3333, 0.1655], ["Ga", 0.6667, 0.6667, 0.1655], ["Ga", 0.8333, 1.0, 0.1655], ["Ga", 0.6667, 0.1667, 0.1655], ["Ga", 0.8333, 0.5, 0.1655], ["Ga", 0.0, 0.8333, 0.1655], ["Ga", 1.0, 0.3333, 0.1655], ["N", 0.0, 0.5, 0.1791], ["N", 0.1667, 0.8333, 0.1791], ["N", 0.0, 0.0, 0.1791], ["N", 0.1667, 0.3333, 0.1791], ["N", 0.3333, 0.6667, 0.1791], ["N", 0.3333, 0.1667, 0.1791], ["N", 0.5, 0.5, 0.1791], ["N", 0.6667, 0.8333, 0.1791], ["N", 0.5, 0.0, 0.1791], ["N", 0.6667, 0.3333, 0.1791], ["N", 0.8333, 0.6667, 0.1791], ["N", 0.8333, 0.1667, 0.1791], ["Ga", 0.0, 0.5, 0.2207], ["Ga", 0.1667, 0.8333, 0.2207], ["Ga", 0.0, 0.0, 0.2207], ["Ga", 0.1667, 0.3333, 0.2207], ["Ga", 0.3333, 0.6667, 0.2207], ["Ga", 0.3333, 0.1667, 0.2207], ["Ga", 0.5, 0.5, 0.2207], ["Ga", 0.6667, 0.8333, 0.2207], ["Ga", 0.5, 0.0, 0.2207], ["Ga", 0.6667, 0.3333, 0.2207], ["Ga", 0.8333, 0.6667, 0.2207], ["Ga", 0.8333, 0.1667, 0.2207], ["N", 0.1667, 0.6667, 0.2343], ["N", 0.3333, 1.0, 0.2343], ["N", 0.1667, 0.1667, 0.2343], ["N", 0.3333, 0.5, 0.2343], ["N", 0.5, 0.8333, 0.2343], ["N", 0.5, 0.3333, 0.2343], ["N", 0.6667, 0.6667, 0.2343], ["N", 0.8333, 1.0, 0.2343], ["N", 0.6667, 0.1667, 0.2343], ["N", 0.8333, 0.5, 0.2343], ["N", 0.0, 0.8333, 0.2343], ["N", 1.0, 0.3333, 0.2343], ["H", 0.3333, 1.0, 0.2559], ["H", 0.1667, 0.1667, 0.2559], ["H", 0.3333, 0.5, 0.2559], ["H", 0.5, 0.8333, 0.2559], ["H", 0.6667, 0.6667, 0.2559], ["H", 0.6667, 0.1667, 0.2559], ["H", 0.8333, 0.5, 0.2559], ["H", 0.0, 0.8333, 0.2559], ["H", 1.0, 0.3333, 0.2559], ["Sc", 0.9895, 0.631, 0.8771], ["Sc", 0.1143, 0.5052, 0.7184], ["O", 0.704, 0.8469, 0.9633], ["Sc", 0.826, 0.3409, 0.6592], ["O", 0.1587, 0.8084, 0.6334], ["O", 0.975, 0.4488, 0.9618], ["N", 0.7078, 0.2713, 0.8019], ["N", 0.9556, 0.4629, 0.8519], ["Zr", 0.453, 0.4723, 0.7095], ["Zr", 0.9542, 0.0827, 0.77], ["O", 0.3842, 0.4313, 0.7498], ["O", 0.6046, 0.6335, 0.6832], ["O", 0.1225, 0.8308, 0.744], ["N", 0.2996, 0.1383, 0.6386], ["O", 0.1732, 0.2703, 0.912], ["O", 0.5053, 0.5084, 0.6336], ["Sc", 0.835, 0.4982, 0.8206], ["O", 0.6806, 0.3658, 0.7415], ["O", 0.9304, 0.6897, 0.8415], ["O", 0.1096, 0.0608, 0.8546], ["Sc", 0.8301, 0.2891, 0.8807], ["O", 0.4404, 0.336, 0.8006], ["N", 0.5411, 0.5928, 0.8728], ["Zr", 0.6237, 0.4652, 0.8843], ["Sc", 0.8369, 0.4821, 0.9363], ["O", 0.1375, 0.9026, 0.6821], ["O", 0.049, 0.1932, 0.8078], ["O", 0.8814, 0.1971, 0.8451], ["O", 0.2821, 0.0696, 0.8112], ["N", 0.5559, 0.6214, 0.7935], ["Sc", 0.4696, 0.5018, 0.834], ["O", 0.9544, 0.903, 0.8098], ["Sc", 0.0477, 0.9337, 0.7188], ["O", 0.9749, 0.0018, 0.6348], ["Zr", 0.2545, 0.9993, 0.769], ["Sc", 0.8177, 0.8539, 0.6575], ["O", 0.8512, 0.1637, 0.9094], ["N", 0.8051, 0.5994, 0.9042], ["O", 0.88, 0.7636, 0.6985], ["N", 0.7385, 0.9449, 0.6894], ["O", 0.784, 0.9917, 0.7966], ["Sc", 0.825, 0.3344, 0.7648], ["O", 0.9621, 0.5232, 0.7381], ["O", 0.356, 0.0485, 0.9064], ["O", 0.3569, 0.2069, 0.9603], ["O", 0.0472, 0.1027, 0.6952], ["Zr", 0.5969, 0.7969, 0.88], ["O", 0.8766, 0.1539, 0.9625], ["Sc", 0.8095, 0.555, 0.7228], ["O", 0.4632, 0.0316, 0.6865], ["Zr", 0.104, 0.8777, 0.8318], ["O", 0.5176, 0.5368, 0.9585], ["O", 0.1531, 0.3253, 0.6356], ["O", 0.6727, 0.3477, 0.6359], ["O", 0.2328, 0.6035, 0.7542], ["Sc", 0.2397, 0.2256, 0.8206], ["O", 0.7927, 0.5933, 0.7831], ["O", 0.175, 0.8186, 0.8665], ["Sc", 0.5242, 0.2293, 0.8248], ["Zr", 0.0129, 0.3108, 0.9341], ["Sc", 0.1376, 0.1533, 0.6555], ["O", 0.1824, 0.3661, 0.9629], ["O", 0.7309, 0.8519, 0.9115], ["Zr", 0.0433, 0.3825, 0.8244], ["Zr", 0.8885, 0.1495, 0.7048], ["O", 0.4507, 0.3308, 0.9102], ["O", 0.3199, 0.6413, 0.6332], ["N", 0.8573, 0.8906, 0.7489], ["N", 0.8329, 0.6816, 0.6394], ["N", 0.261, 0.4533, 0.819], ["O", 0.6452, 0.8268, 0.6353], ["O", 0.6488, 0.4314, 0.8424], ["O", 0.4245, 0.0982, 0.7466], ["O", 0.7911, 0.1624, 0.6376], ["Sc", 0.3456, 0.5426, 0.7797], ["O", 0.9722, 0.4427, 0.9085], ["Sc", 0.7734, 0.7819, 0.788], ["Zr", 0.154, 0.4946, 0.6561], ["O", 0.7138, 0.9187, 0.8486], ["Sc", 0.5226, 0.2098, 0.9329], ["Sc", 0.3421, 0.3625, 0.9414], ["O", 0.0119, 0.3482, 0.6866], ["Sc", 0.5468, 0.1951, 0.7134], ["N", 0.9147, 0.2173, 0.7462], ["Sc", 0.6278, 0.0221, 0.6641], ["Sc", 0.3607, 0.8932, 0.933], ["Sc", 0.0977, 0.6629, 0.7687], ["Sc", 0.39, 0.9468, 0.873], ["O", 0.8384, 0.6527, 0.9613], ["N", 0.4594, 0.8486, 0.8992], ["N", 0.9954, 0.508, 0.6374], ["Sc", 0.2628, 0.1824, 0.8882], ["O", 0.7285, 0.1969, 0.6926], ["Zr", 0.3132, 0.9809, 0.6564], ["N", 0.5385, 0.0277, 0.9543], ["O", 0.4737, 0.9713, 0.6338], ["O", 0.6698, 0.3468, 0.9604], ["Zr", 0.5817, 0.4681, 0.7727], ["Sc", 0.7258, 0.7909, 0.7168], ["Sc", 0.9155, 0.0278, 0.8371], ["O", 0.6801, 0.3085, 0.903], ["O", 0.1402, 0.0822, 0.7558], ["Sc", 0.6937, 0.0851, 0.8225], ["O", 0.9885, 0.4765, 0.7931], ["N", 0.5357, 0.0753, 0.8453], ["Sc", 0.7129, 0.0019, 0.9368], ["O", 0.2105, 0.8075, 0.9609], ["O", 0.5036, 0.3401, 0.6935], ["O", 0.1341, 0.6282, 0.6866], ["O", 0.1758, 0.8129, 0.798], ["O", 0.6404, 0.5874, 0.7338], ["Sc", 0.4838, 0.6515, 0.6535], ["Zr", 0.0048, 0.6948, 0.6634], ["Sc", 0.7122, 0.6955, 0.9385], ["O", 0.321, 0.519, 0.6876], ["O", 0.8197, 0.5027, 0.683], ["O", 0.3703, 0.293, 0.8544], ["Sc", 0.657, 0.4964, 0.6571]]}, "definitions": "The barrier for holes is the channel's valence edge less the insulator's, and that for electrons is the insulator's conduction edge less the channel's. By our own rule, the glass's valence edge passes over one filled level for every 20 anions, which in oxides usually puts it 0.2 to 0.7 eV under the highest, and with nitrogen can put it further. Its conduction edge passes over up to as many empty levels that are spread over fewer than ten atoms.", "run_times": ["r²SCAN and HSE06 on the channel's crystal (4 atoms): 11 s on 16 vCPUs (Intel Xeon).", "melt, quench and vibrations of the glass with PET-MAD, 6 runs (100 atoms): 1,825 to 1,915 s each on 4 vCPUs (AMD EPYC).", "r²SCAN relaxation of the glass in the DFT code, 6 runs (100 atoms): 185 to 1,062 s each on 16 vCPUs (AMD EPYC, Intel Xeon).", "levels of the glass in the DFT code, once with HSE06 and twice with dielectric-dependent PBE0, 6 runs (100 atoms): 205 to 370 s each on 16 vCPUs (AMD EPYC, Intel Xeon).", "melt and quench of the insulator on the channel with PET-MAD, 10 runs (286 atoms): 1,325 to 2,930 s each on 16 vCPUs (AMD EPYC).", "r²SCAN relaxation of the stack in the DFT code, 10 runs (376 atoms): 359 to 1,018 s each on 16 vCPUs (AMD EPYC, Intel Xeon)."]}